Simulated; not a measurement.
{"formula": "Cs2RbK2CuSb2", "space_group": "R-3m", "property": "band gap under pressure", "method": {"name": "r²SCAN+rVV10, from cells of slightly less and more volume with the shape and atoms relaxed, at 0 K", "program": "dft", "known_error": "In our tests of r²SCAN on nine mostly stiff crystals without moments, the gap's dE/d ln V was on average 1.0 eV from the measured one and its dE/dP 7 meV per GPa, though a soft crystal's error per GPa can be many times that."}, "notes": ["The slopes leave out spin–orbit coupling, which can change them.", "The remaining notes are on the crystal's structure and ground state.", "The gap in r²SCAN+rVV10 is typically 20 to 30% too narrow, by our tests.", "With spin–orbit coupling a gap in r²SCAN+rVV10 is usually too narrow, so it needn't be nearer the real one than the gap without."], "structure": {"cell": {"a": 6.138, "c": 28.105}, "sites": [["Cs", "6c", 0, 0, 0.142], ["Rb", "3a", 0, 0, 0], ["K", "6c", 0, 0, 0.2856], ["Cu", "3b", 0, 0, 0.5], ["Sb", "6c", 0, 0, 0.4112]], "relaxed_in": "r²SCAN+rVV10", "starting_structure": "a calculated one from the Open Quantum Materials Database"}, "values": {"gap_slope_with_pressure_meV_per_GPa": 265, "gap_slope_with_log_volume_eV": -4.62, "least_direct_gap_slope_with_log_volume_eV": -5.02, "hydrostatic_bulk_modulus_GPa": 17.5}, "ground_state": {"method": "r²SCAN+rVV10", "program": "dft", "energy_above_hull_meV_per_atom": 7, "band_gap_eV": 1.55, "band_gap_with_spin_orbit_eV": 1.43, "magnetic_order": "none"}, "notes_on_the_results": {"notes": ["With 2% less and more volume (steps of 0.02 in ln V), and the shape and atoms relaxed, the pressure changes by +0.36 and −0.33 GPa, which is a bulk modulus of 17.5 GPa. Each 1% of volume changes a by 0.35% and c by 0.31%.", "The r²SCAN+rVV10 gap changes by +94 meV when squeezed and by −91 meV when stretched, so dE/d ln V is −4.62 eV and dE/dP is 264.9 meV per GPa.", "The least direct gap changes by +102 meV when squeezed and by −99 meV when stretched, so its dE/d ln V is −5.02 eV and its dE/dP is 287.4 meV per GPa."]}, "run_times": {"this_property": ["r²SCAN+rVV10 relaxation in a fixed cell, 5 runs (8 atoms, 196 k-points): from 7 s (1 step) to 14 s (4 steps) on 16 vCPUs (Intel Xeon), summing to 45 s.", "r²SCAN+rVV10 single point with band energies, 3 runs (8 atoms, 32 k-points): from 11 s (bands at 26 k-points) to 31 s (bands at 20 k-points) on 4 vCPUs, summing to 58 s.", "Together these used 16 vCPU-minutes."]}}